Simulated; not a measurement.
{"formula": "Ag3VSe2S2", "space_group": "Cmm2", "property": "Seebeck coefficient against doping and temperature", "of": {"carriers": "holes"}, "method": {"name": "Boltzmann equation at a constant relaxation time, on r²SCAN's bands with spin–orbit coupling and without rVV10", "program": "The DFT code and BoltzTraP2 26.3.1", "known_error": "In our tests on 18 doped crystals with gaps under 1 eV in r²SCAN, it missed 76 measured coefficients by 24 μV/K in the median, and nine in ten by under 100."}, "notes": ["BoltzTraP2 interpolated the bands from 254 k-points that symmetry leaves distinct, and misses further points near the edges by about 1 meV.", "Each mass is that of one parabolic band with as many holes and the same conductivity or Seebeck coefficient. Those are of the holes alone, and count the undoped crystal's own among them.", "The values without an axis are for grains of all orientations side by side.", "While one sign of carrier conducts, the coefficient depends on how the relaxation time changes with energy, and not on its length. The second set of values has scattering in proportion to the density of states, which in doped crystals missed measurements by more, nearly always falling short, and sometimes had the wrong sign.", "Doping only moves the Fermi level in the static crystal's bands, which is crude at 10²¹ per cm³. Phonon drag and polarons are left out, and whether the crystal can be so doped or so heated isn't calculated.", "The remaining notes are on the crystal's structure and ground state.", "r²SCAN+rVV10 puts Cu's and Ag's filled d levels too high, so such a compound's gap is typically 0.6 to 1.1 eV too narrow, and can close."], "caution": "Some of these results are doubtful; see the notes after them.", "structure": {"cell": {"a": 8.184, "b": 8.775, "c": 5.996}, "sites": [["Ag", "2a", 0, 0, 0], ["Ag", "4c", 0.25, 0.25, 0.5033], ["V", "2a", 0, 0, 0.4994], ["Se", "4d", 0.2411, 0, 0.7286], ["S", "4e", 0, 0.2061, 0.2837]], "relaxed_in": "r²SCAN+rVV10", "starting_structure": "a calculated one from the Open Quantum Materials Database"}, "values": {"net_doping_per_cm3": [1e+18, 1e+19, 1e+20, 1e+21], "seebeck_coefficient_microvolt_per_K": {"300 K": [527, 336, 179, 67], "600 K": [644, 467, 278, 114], "900 K": [429, 462, 329, 147]}, "seebeck_coefficient_with_scattering_by_density_of_states_microvolt_per_K": {"300 K": [407, 218, 86, 41], "600 K": [544, 355, 180, 75], "900 K": [450, 408, 248, 102]}, "seebeck_coefficient_by_axis_microvolt_per_K": {"a": {"300 K": [524, 332, 175, 65], "600 K": [639, 463, 274, 112], "900 K": [423, 458, 326, 145]}, "b": {"300 K": [539, 347, 184, 67], "600 K": [648, 471, 280, 113], "900 K": [435, 465, 329, 146]}, "c": {"300 K": [518, 328, 178, 70], "600 K": [644, 467, 280, 117], "900 K": [428, 464, 331, 150]}}, "conductivity_over_relaxation_time_1e18_per_ohm_m_s": {"300 K": [0.033, 0.33, 3.2, 31], "600 K": [0.034, 0.31, 3.1, 29], "900 K": [0.23, 0.4, 2.9, 27]}, "conductivity_over_relaxation_time_by_axis_1e18_per_ohm_m_s": {"a": {"300 K": [0.034, 0.34, 3.2, 29], "600 K": [0.033, 0.31, 3.0, 28], "900 K": [0.23, 0.39, 2.8, 26]}, "b": {"300 K": [0.034, 0.34, 3.5, 34], "600 K": [0.037, 0.34, 3.4, 32], "900 K": [0.25, 0.44, 3.3, 30]}, "c": {"300 K": [0.032, 0.31, 2.9, 28], "600 K": [0.031, 0.29, 2.9, 27], "900 K": [0.22, 0.37, 2.7, 26]}}, "undoped_seebeck_coefficient_microvolt_per_K": {"600 K": 567, "900 K": 418}, "undoped_seebeck_coefficient_with_scattering_by_density_of_states_microvolt_per_K": {"600 K": 650, "900 K": 455}, "undoped_seebeck_coefficient_by_axis_microvolt_per_K": {"a": {"600 K": 562, "900 K": 412}, "b": {"600 K": 574, "900 K": 424}, "c": {"600 K": 562, "900 K": 416}}, "undoped_conductivity_over_relaxation_time_1e18_per_ohm_m_s": {"600 K": 0.0096, "900 K": 0.22}, "undoped_conductivity_over_relaxation_time_by_axis_1e18_per_ohm_m_s": {"a": {"600 K": 0.0095, "900 K": 0.21}, "b": {"600 K": 0.01, "900 K": 0.24}, "c": {"600 K": 0.0089, "900 K": 0.2}}, "undoped_carriers_of_each_sign_per_cm3": {"600 K": 2.7e+17, "900 K": 6.6e+18}, "fermi_level_below_the_valence_band_top_eV": {"300 K": [-0.08, -0.02, 0.06, 0.21], "600 K": [-0.24, -0.12, 0.01, 0.19], "900 K": [-0.27, -0.23, -0.06, 0.17]}, "conductivity_mass_in_electron_masses": {"300 K": [0.84, 0.85, 0.87, 0.92], "600 K": [0.9, 0.9, 0.91, 0.97], "900 K": [0.96, 0.96, 0.96, 1.0]}, "seebeck_mass_in_electron_masses": {"300 K": [1.3, 1.4, 1.7, 2.3], "600 K": [1.9, 1.9, 2.0, 2.1], "900 K": [2.0, 2.0, 2.0, 2.0]}, "highest_power_factor_over_relaxation_time_1e10_W_per_m_K2_s": {"300 K": 15, "600 K": 40, "900 K": 59}, "doping_at_that_power_factor_per_cm3": {"300 K": 6e+20, "600 K": 7e+20, "900 K": 8e+20}, "seebeck_coefficient_at_that_power_factor_microvolt_per_K": {"300 K": 91, "600 K": 140, "900 K": 161}, "with_a_coefficient_of_at_least_100_microvolt_per_K": {"highest_power_factor_over_relaxation_time_1e10_W_per_m_K2_s": {"300 K": 15}, "doping_at_that_power_factor_per_cm3": {"300 K": 5e+20}, "seebeck_coefficient_at_that_power_factor_microvolt_per_K": {"300 K": 101}}, "gap_of_these_bands_eV": 0.79}, "ground_state": {"method": "r²SCAN+rVV10", "program": "dft", "energy_above_hull_meV_per_atom": 102, "magnetic_order": "none"}, "notes_on_the_results": {"notes": ["The undoped crystal's own electrons and holes change the coefficient by 10 μV/K or more up to 10¹⁸ per cm³ at 600 K and up to 10¹⁹ at 900 K, and the second set's often at heavier doping and lower temperature too. Those values hang on the gap, and on giving electrons and holes the same relaxation time. r²SCAN usually makes a gap too narrow. HSE06 gives these bands a gap of 1.57 eV.", "The bands have a gap of 0.79 eV, against a gap of 0.80 eV without spin–orbit coupling.", "Within 0.3 eV of their top, the valence bands have maxima at the zone-boundary point k = (0, 1, 0.5) (one valley), at the zone-boundary point k = (0, 1, 0.5) (one valley, 0.05 eV lower) and at the zone-boundary point k = (0, 1, 0.5) (one valley, 0.10 eV lower). Here k is in the reciprocal axes of the conventional cell. Valleys with a barrier of under 15 meV between them count as one.", "The undoped values hang on the gap, and the coefficient above all on the assumption that electrons and holes have the same relaxation time. At 300 K the gap is too wide for the sums to give them.", "The highest power factor is sought among the dopings of 10¹⁷ to 10²¹ per cm³ that give the coefficient the carriers' own sign, and leave the Fermi level within 0.5 eV of the gap. At 300 K its coefficient is under 100 μV/K in size, so the carriers' own conduction of heat would leave a poor thermoelectric."]}, "run_times": {"this_property": ["r²SCAN single point, 2 runs (8 atoms): 9 s (48 k-points) and 26 s (200 k-points) on 4 vCPUs (AMD EPYC).", "r²SCAN single point with band energies (8 atoms, 108 k-points, bands at 118 k-points): 14 s on 16 vCPUs (AMD EPYC).", "r²SCAN single point with band energies (8 atoms, 108 k-points, bands at 18 k-points): 16 s on 4 vCPUs (AMD EPYC).", "r²SCAN+SOC single point with band energies, 3 runs (8 atoms, 96 k-points): from 20 s (bands at 45 k-points) to 47 s (bands at 217 k-points) on 16 vCPUs (AMD EPYC), summing to 89 s.", "BoltzTraP2, band interpolation and Boltzmann transport (8 atoms, 16 bands, 254 irreducible k-points): 6 s on 4 vCPUs (Intel Xeon).", "BoltzTraP2, band interpolation and search for valleys (8 atoms, 16 bands, 254 irreducible k-points): 3 s on 4 vCPUs (Intel Xeon).", "Together these used 31 vCPU-minutes."]}}